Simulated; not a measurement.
{"formula": "LaSi3", "space_group": "P6_3/mmc", "property": "optical response and colour of a metal", "method": {"name": "r²SCAN", "program": "dft", "known_error": "In our tests on 21 metals, its reflectance near 633 nm missed the measured one by 4 percentage points in the median, but by 19 to 28 in copper, TiN and AuAl₂, and in an earlier test by 38 in VN."}, "notes": ["The spectrum is that of independent particles, without local fields or spin–orbit coupling. The free electrons' damping isn't calculated, but taken as 0.1 eV. The transitions between bands are smeared by 0.1 eV, and their lifetimes, which would smooth peaks and dips, are left out.", "A reflectance is a flat surface's at normal incidence, and the colour is that of its mirror reflection in daylight. They and ε are means over polarisations. The film is free-standing and has that mean ε, and the sunlight is AM1.5G. The sphere is far smaller than the wavelength, and a value for a range is a mean over photon energy.", "r²SCAN misplaces the f levels of La, so the transitions from or to them are unreliable.", "The lowest plasmon is taken as the first energy at which ε₁ rises through zero with an ε₂ under 2, or under 5 if that zero is sharp. The strongest peak of energy loss can lie far higher. Over 8 eV ε₁ often grazes zero, so the plasmon can be many eV wide, and another zero could have counted. Its energy hasn't been tested against measurement."], "structure": {"cell": {"a": 6.343, "c": 4.554}, "sites": [["La", "2c", "1/3", "2/3", 0.25], ["Si", "6h", 0.8693, 0.7386, 0.25]], "relaxed_in": "r²SCAN", "starting_structure": "a calculated one from the Alexandria database"}, "values": {"unscreened_plasma_energy_of_free_electrons_eV": 6.34, "least_unscreened_plasma_energy_over_polarisations_eV": 3.95, "polarisation_of_plasmon_and_onset": "along c", "lowest_plasmon_eV": 14.37, "interband_onset_eV": null, "reflectance_percent": {"450 nm": 59, "550 nm": 64, "633 nm": 63, "650 nm": 62}, "permittivity_at_633_nm": {"ε1": -0.56, "ε2": 26}, "interband_ε2": {"0.5 eV": 51, "0.75 eV": 29, "1 eV": 24, "1.25 eV": 21, "1.5 eV": 25, "2 eV": 26, "3 eV": 16, "5 eV": 8.5}, "plasmonic_quality_−ε1/ε2_at_633_nm": 0.02, "colour_CIELAB": {"L*": 84, "a*": -2, "b*": 4, "C*": 4}, "sunlight_absorbed_by_an_opaque_piece_percent": 36, "daylight_through_a_10_nm_film_percent": 16, "width_of_hyperbolic_range_eV": 0.0, "absorption_of_a_small_sphere_in_water_um2_per_um3": {"400 to 700 nm": 11, "700 to 1350 nm": 3.0}, "mean_interband_ε2_from_800_to_2500_nm": 28}, "ground_state": {"method": "r²SCAN", "program": "dft", "energy_above_hull_meV_per_atom": 143, "magnetic_order": "none"}, "notes_on_the_results": {"notes": ["The free electrons' plasma energy is 6.34 eV (4.0 across c and 9.5 along c). The plasmon is given for light polarised along c, where the crystal conducts best. With the transitions between bands, the lowest plasmon lies at 14.37 eV, where that polarisation's ε₁ rises through zero and ε₂, with the free electrons' part, is 0.23.", "Up to 8 eV, the mean ε₂ of the transitions between bands has a local peak of 27 at 2.1 eV. For light polarised along c, the ε₂ of the transitions between bands is already over 1 at 0.3 eV, the lowest energy that is looked at, so no onset is given. A clear window, in which it stays under 1 just above the plasmon, is looked for only where the plasmon lies under 5 eV.", "At 633 nm, by axis, ε is 11 + 28i across c and −23 + 21i along c. Depending on the polarisation, it reflects 55% across c and 78% along c, a contrast of 23 points.", "The absorption of a small sphere of it in water has no strong, clear peak between 0.5 and 5 eV, but rises to 62 μm² per μm³ by 5 eV. The sphere's plasmon needs ε₁ near −3.5 and a small ε₂.", "From 0.74 eV to 2.34 eV, ε₁ is negative for one polarisation and positive for another, and that is the widest of several such stretches. But to count as hyperbolic it has to be larger in size than ε₂ in both, and no such range is 0.05 eV wide. Within that stretch it comes nearest at 1.32 eV, where ε is 17 + 24i across c and −51 + 22i along c."]}, "run_times": {"this_property": ["r²SCAN single point with independent-particle optics (8 atoms, 490 k-points, 97 bands, k·p interpolation between the k-points): 97 s on 4 vCPUs (Intel Xeon)."]}}